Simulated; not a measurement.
{"formula": "Ca3Al2P4", "space_group": "C2/c", "property": "surface energy and band edges", "of": {"face": "(0 0 1)", "terminations": ["Ca, with Al at 1.04 Å beneath it as cut", "Al, with P at 0.16 Å beneath it as cut"]}, "method": {"name": "r²SCAN on a slab", "program": "dft"}, "notes": ["The cut breaks 11.3 Ca–P (2.84 to 3.29 Å) and 3.2 Al–P (2.35 Å) bonds per nm², for the two new faces together.", "The slab's two sides differ, so its energy and stress are their means, and any pair of numbers is in the order of the terminations.", "The slab is bare and stoichiometric. A learned potential (PET-OMat) chose its cut.", "The remaining notes are on the crystal's structure and ground state.", "The gap in r²SCAN is typically 20 to 30% too narrow, by our tests."], "caution": "Some of these results are doubtful; see the notes after them.", "structure": {"cell": {"a": 12.631, "b": 9.821, "c": 6.46, "beta": 90.39}, "sites": [["Ca", "4e", 0, 0.0986, 0.25], ["Ca", "8f", 0.1206, 0.3708, 0.972], ["Al", "8f", 0.2037, 0.124, 0.5892], ["P", "8f", 0.1136, 0.3281, 0.4765], ["P", "8f", 0.1558, 0.0859, 0.9359]], "relaxed_in": "r²SCAN", "starting_structure": "a calculated one from the Materials Project", "slab": {"atoms": 54, "thickness_A": 19.4, "surface_cell": {"a": 8.0, "b": 8.0, "gamma": 104.3}}}, "values": {"mean_surface_energy_J_per_m2": null, "ionisation_energy_eV": null, "electron_affinity_eV": null}, "ground_state": {"method": "r²SCAN", "program": "dft", "energy_above_hull_meV_per_atom": 0, "magnetic_order": "none"}, "notes_on_the_results": {"notes": ["As cut, the slab has an electric field inside, from a polar cut or from charge that passes between its sides, and it wasn't relaxed. Another termination of this face needn't have one. Such a field tilts a slab's levels, and makes its energy depend on its thickness. So its figures are unreliable, and none is given as a value."], "on_the_method": {"known_error": "None applies, since it gives no value."}}, "run_times": {"this_property": ["The learned potential PET-OMat, first guess at the structure, which DFT may not use (18 atoms): 8 s on 4 vCPUs (AMD EPYC).", "The learned potential PET-OMat, screening and relaxations of candidate slabs, 3 runs (at most 128 atoms): from 92 s (1 face) to 4.4 min (13 faces) on 16 vCPUs (AMD EPYC), summing to 8.6 min.", "r²SCAN relaxation in a fixed cell (72 atoms, 4 k-points, cell with vacuum, 6 steps): 4 s on one H100 GPU.", "r²SCAN relaxation in a fixed cell (72 atoms, 6 k-points, cell with vacuum, 5 steps): 75 s on 16 vCPUs (AMD EPYC).", "r²SCAN single point, 2 runs (72 atoms, 6 k-points, cell with vacuum): 4 to 5 s each on one H100 GPU.", "r²SCAN single point (18 atoms, 54 k-points): 15 s on 4 vCPUs (Intel Xeon 6975P-C).", "r²SCAN single point (36 atoms, 24 k-points): 11 s on 16 vCPUs (Intel Xeon).", "r²SCAN relaxation in a fixed cell, 6 runs (cell with vacuum): from 18 s (36 atoms, 9 k-points, 5 steps) to 2.2 min (108 atoms, 6 k-points, 6 steps) on 16 vCPUs (AMD EPYC), summing to 4.9 min.", "r²SCAN single point, 14 runs: from 16 s (72 atoms, 2 k-points, cell with vacuum) to 4.5 min (108 atoms, 28 k-points, cell with vacuum) on 16 vCPUs (AMD EPYC), summing to 14 min.", "r²SCAN single point, 4 runs: from 10 s (18 atoms, 36 k-points) to 30 s (36 atoms, 4 k-points, cell with vacuum) on 4 vCPUs (AMD EPYC), summing to 83 s.", "r²SCAN single point with band energies, 4 runs (cell with vacuum): from 46 s (54 atoms, 12 k-points, bands at 20 k-points) to 3.3 min (108 atoms, 6 k-points, bands at 17 k-points) on 16 vCPUs (AMD EPYC), summing to 7.1 min.", "r²SCAN single point with band energies, 2 runs (18 atoms, bands at 1 k-point): 12 s (30 k-points) and 15 s (36 k-points) on 4 vCPUs (AMD EPYC).", "HSE06 single point with band energies (18 atoms, 36 k-points, bands at 1 k-point): 20 s on 16 vCPUs (AMD EPYC).", "HSE06 single point, 4 runs (cell with vacuum): from 26 s (36 atoms, 4 k-points) to 97 s (72 atoms, 2 k-points) on 16 vCPUs (AMD EPYC), summing to 3.8 min.", "Together these used 11 vCPU-hours and 13 s of an H100.", "These runs were for 5 cuts of its faces together."]}}